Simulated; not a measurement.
{"formula": "V4O7F5", "space_group": "P1", "property": "dielectric response", "method": {"name": "r²SCAN+U (U = 1 eV on V) finite displacements for the vibrations and the Born charges, by forces and Berry phases, and HSE06 perturbation theory for the electronic permittivity, at 0 K, in its magnetic order", "program": "dft", "known_error": "In our tests of this method on magnetic insulators in which HSE06 gave a value, most of them with a U, the electronic permittivity was typically 5% from the measured one (12 crystals, whose mean errors reached 10%), and the static one typically 7% (15, many measured at room temperature, whose mean errors reached 21%)."}, "notes": ["Perturbation theory here doesn't take r²SCAN with spin, so the electronic permittivity is HSE06's, on the same structure.", "The indices and the reflectance, at normal incidence, hold well below the gap and above the vibrations, and the polarisability is by Clausius and Mossotti's relation. A single permittivity is a mean over directions, and the single index and the reflectance follow from the mean electronic permittivity. The principal indices are listed lowest first, and the birefringence is their spread.", "Tensors have x along a and y in the plane of a and b, and a Born tensor is that of the atom at its site's listed position, with a row for each direction of the field. An element's sites are numbered in the structure's order.", "The listed frequencies are harmonic, at Γ and transverse, with each degenerate set given once. Stability away from Γ wasn't calculated.", "The static permittivity is for a cell that keeps its shape, so it leaves out any part from a piezoelectric strain.", "The remaining notes are on the crystal's structure and ground state.", "r²SCAN+U can choose the wrong magnetic order, or give one to a crystal that really has none.", "A U can give moments to a compound with one d electron that really has none, as it does the metal SrVO₃, and VO₂, whose ions really pair."], "caution": "Some of these results are doubtful; see the notes after them.", "structure": {"cell": {"a": 5.186, "b": 5.2, "c": 8.892, "alpha": 105.43, "beta": 90.92, "gamma": 119.62}, "sites": [["V", "1a", 0, 0, 0], ["V", "1a", 0.1694, 0.4792, 0.7597], ["V", "1a", 0.4871, 0.9895, 0.4956], ["V", "1a", 0.7583, 0.4908, 0.2599], ["O", "1a", 0.1111, 0.7479, 0.9415], ["O", "1a", 0.1046, 0.7447, 0.3668], ["O", "1a", 0.1527, 0.232, 0.8924], ["O", "1a", 0.6039, 0.7534, 0.4329], ["O", "1a", 0.6355, 0.2365, 0.3873], ["O", "1a", 0.8116, 0.2662, 0.6783], ["O", "1a", 0.8042, 0.2651, 0.1125], ["F", "1a", 0.2792, 0.7938, 0.6567], ["F", "1a", 0.2887, 0.2522, 0.1841], ["F", "1a", 0.3189, 0.2859, 0.609], ["F", "1a", 0.6209, 0.7589, 0.8707], ["F", "1a", 0.7494, 0.7547, 0.1523]], "relaxed_in": "r²SCAN+U (U = 1 eV on V)", "starting_structure": "a calculated one from the Materials Project"}, "values": {"static_permittivity": 17.8, "electronic_permittivity": 4.03, "ionic_permittivity": 13.8, "refractive_index": 2.01, "principal_refractive_indices": [1.9, 1.979, 2.134], "birefringence": 0.234, "reflectance_below_the_gap": 0.112, "electronic_polarisability_Å3_per_formula_unit": 23.7, "static_permittivity_tensor": [[13.3, 5.5, 4.6], [5.5, 26.4, 2.5], [4.6, 2.5, 13.9]], "electronic_permittivity_tensor": [[3.71, -0.02, 0.14], [-0.02, 4.55, 0.03], [0.14, 0.03, 3.82]], "born_charges_e": [{"site": "V1", "mean": 5.17, "tensor": [[4.68, -1.11, 1.26], [-0.8, 6.05, -0.14], [-0.77, 0.49, 4.78]]}, {"site": "V2", "mean": 4.89, "tensor": [[5.08, 0.28, -0.38], [-0.26, 4.99, 0.47], [0.93, 0.2, 4.6]]}, {"site": "V3", "mean": 6.28, "tensor": [[5.81, 0.65, 1.23], [1.44, 7.24, 0.14], [1.03, 0.14, 5.8]]}, {"site": "V4", "mean": 5.92, "tensor": [[4.78, 0.64, -0.27], [0.03, 7.37, -0.15], [0.92, -0.1, 5.62]]}, {"site": "O1", "mean": -1.94, "tensor": [[-2.24, 1.33, 0.86], [2.05, -2.32, -1.16], [0.84, -0.7, -1.27]]}, {"site": "O2", "mean": -2.58, "tensor": [[-3.03, -1.68, -1.87], [-2.52, -2.63, -1.94], [-1.82, -1.15, -2.07]]}, {"site": "O3", "mean": -1.68, "tensor": [[-0.58, 0.62, -0.52], [-0.08, -3.0, 1.6], [0.01, 1.21, -1.47]]}, {"site": "O4", "mean": -1.74, "tensor": [[-2.31, 1.04, 0.82], [1.3, -1.77, -0.92], [0.38, -0.39, -1.13]]}, {"site": "O5", "mean": -2.8, "tensor": [[-0.83, -0.72, 0.3], [-0.39, -5.43, 2.94], [-0.06, 2.05, -2.15]]}, {"site": "O6", "mean": -2.13, "tensor": [[-2.34, -0.99, -1.32], [-0.91, -1.41, -0.83], [-2.07, -1.24, -2.64]]}, {"site": "O7", "mean": -1.81, "tensor": [[-1.56, 0.6, 0.9], [0.89, -1.38, -0.77], [1.57, -1.06, -2.49]]}, {"site": "F1", "mean": -1.58, "tensor": [[-0.71, -0.36, 0.15], [-0.29, -2.44, 1.24], [0.08, 1.17, -1.59]]}, {"site": "F2", "mean": -1.47, "tensor": [[-1.62, -0.58, -0.97], [-0.35, -0.89, -0.4], [-1.1, -0.73, -1.9]]}, {"site": "F3", "mean": -1.52, "tensor": [[-2.14, 0.65, 1.14], [0.53, -0.93, -0.46], [0.98, -0.52, -1.49]]}, {"site": "F4", "mean": -1.53, "tensor": [[-2.17, -0.85, -1.06], [-0.89, -1.16, -0.68], [-0.81, -0.52, -1.27]]}, {"site": "F5", "mean": -1.48, "tensor": [[-0.82, 0.47, -0.28], [0.26, -2.27, 1.08], [-0.11, 1.14, -1.35]]}], "infrared_active_frequencies_cm-1": [59, 80, 113, 118, 121, 138, 153, 173, 176, 207, 216, 220, 229, 245, 252, 257, 275, 280, 295, 300, 309, 332, 339, 350, 362, 367, 375, 393, 410, 415, 441, 442, 463, 475, 491, 515, 520, 565, 691, 829, 858, 904, 957, 983, 1041], "permittivity_that_each_adds": [0.76, 0.23, 0.11, 0.4, 0.23, 0.53, 0.25, 0.23, 0.25, 1.04, 1.68, 0.75, 0.28, 0.25, 0.91, 0.44, 0.6, 0.03, 0.3, 0.01, 0.57, 0.29, 0.24, 0.12, 0.05, 0.2, 0.06, 0.12, 0.02, 0.09, 0.05, 0.06, 0.01, 0.38, 0.17, 0.27, 0.31, 0.12, 0.55, 0.32, 0.3, 0.14, 0.04, 0.02, 0.01], "other_optical_frequencies_cm-1": [], "highest_polar_longitudinal_frequency_cm-1": 1057}, "ground_state": {"method": "r²SCAN+U", "program": "dft", "energy_above_hull_meV_per_atom": 11, "magnetic_order": "antiferromagnetic"}, "notes_on_the_results": {"notes": ["Of the 13.8 that the ions add to the mean permittivity, 1.68 comes from the vibration at 216 cm⁻¹ (kinetic energy 42% F, 40% V and 19% O). The lowest vibration that adds 0.1 or more is at 59 cm⁻¹ (50% F and 47% O), and adds 0.76. The polar vibrations' mean frequency, weighted by what each adds and taken over inverse squares, is 166 cm⁻¹.", "The lowest optical vibration's kinetic energy is 50% F and 47% O, and the highest one's 87% O and 12% V.", "Where the gap without exact exchange is narrow or closed, as it is here, HSE06's electronic permittivity can be far off.", "For comparison, the crystal was relaxed again and calculated wholly in PBEsol, with a U of 2.4 eV on V. Its volume there is 1.2% larger. Its gap on the k-mesh is then 0.69 eV. That gives a mean electronic permittivity of 5.06 and a static one of 20.0, with the lowest vibration at 49 cm⁻¹. That relaxation, and any run in PBEsol with phonons or Berry phases, count in this record's times, but not in its values.", "The remaining notes are on the crystal's structure and ground state.", "Started from a learned potential's guess instead, DFT relaxes the crystal into another form, with space group P1 and 12.17 Å³ per atom, which is 5 meV per atom lower."]}, "run_times": {"this_property": ["r²SCAN+U finite-difference Γ-point phonons with their ground state (32 atoms, 54 k-points, spin-polarised): 34 min on 16 vCPUs (AMD EPYC).", "r²SCAN+U single point with Berry-phase polarisation, 97 runs (32 atoms, 140 k-points, spin-polarised): 69 s to 4.3 min each on 16 vCPUs, summing to 2.8 h.", "HSE06 single point (32 atoms, 30 k-points, spin-polarised): 33 min on 16 vCPUs (AMD EPYC).", "HSE06 DFPT permittivity and Born charges with their ground state (32 atoms, 30 k-points, further k-points of its own for the field's response, spin-polarised): 29 min on 32 vCPUs (AMD EPYC).", "PBEsol+U single point, 4 runs (32 atoms, spin-polarised): from 12 s (30 k-points) to 53 s (128 k-points) on 16 vCPUs (AMD EPYC), summing to 2.0 min.", "PBEsol+U search for the lowest filling of the orbitals (32 atoms, 8 k-points, spin-polarised, light settings): 48 s on 4 vCPUs (AMD EPYC).", "PBEsol+U relaxation (32 atoms, 54 k-points, spin-polarised, 16 steps): 1.9 min on 16 vCPUs (AMD EPYC).", "PBEsol+U single point with band energies, 3 runs (32 atoms, 112 k-points, spin-polarised): from 61 s (bands at 15 k-points) to 2.0 min (bands at 180 k-points) on 16 vCPUs (AMD EPYC), summing to 4.5 min.", "PBEsol+U DFPT Γ-point phonons, permittivity and Born charges with their ground state (32 atoms, 112 k-points, further k-points of its own for the field's response, spin-polarised): 23 min on 16 vCPUs (AMD EPYC).", "Together these used 87 vCPU-hours."]}}